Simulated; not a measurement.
{"formula": "C2H9Cl2N5", "space_group": "P2_1/c", "property": "spin–orbit splittings at the band edges", "method": {"name": "r²SCAN with spin–orbit coupling", "program": "dft", "known_error": "In our tests on 11 semiconductors with no atom heavier than tellurium, r²SCAN's split-off energies were typically 5% under the measured ones (in Carrier and Wei, arXiv:cond-mat/0403409), while its gaps are usually too narrow, and its spin splittings have had only one test against measurement (Sakano et al., arXiv:1205.3005)."}, "notes": ["The bands, and so the gap, were made self-consistent with spin–orbit coupling, with no atom moved.", "The crystal has an inversion, which with time reversal keeps every level twofold, so no band's spins are split.", "The remaining notes are on the crystal's structure and ground state.", "In a crystal of molecules, the gap in r²SCAN+rVV10 was typically 35 to 45% narrower than by G₀W₀ in our tests."], "values": {"r²SCAN_gap_without_the_coupling_eV": 4.21, "r²SCAN_gap_with_the_coupling_eV": 4.2, "valence_top_at": "Γ", "conduction_bottom_at": "Γ", "valence_spin_splitting_meV": 0, "valence_spin_splitting_coefficient_α_eV_Å": 0, "conduction_spin_splitting_meV": 0, "conduction_spin_splitting_coefficient_α_eV_Å": 0}, "structure": {"cell": {"a": 6.317, "b": 16.903, "c": 6.488, "beta": 96.33}, "sites": [["C", "4e", 0.0527, 0.0935, 0.1838], ["C", "4e", 0.3575, 0.1831, 0.2565], ["H", "4e", 0.0419, 0.5152, 0.8057], ["H", "4e", 0.0557, 0.2129, 0.1371], ["H", "4e", 0.1435, 0.6219, 0.5748], ["H", "4e", 0.2171, 0.0488, 0.4511], ["H", "4e", 0.2182, 0.5381, 0.4336], ["H", "4e", 0.2902, 0.1983, 0.759], ["H", "4e", 0.3566, 0.6443, 0.1186], ["H", "4e", 0.4837, 0.0708, 0.2544], ["H", "4e", 0.4435, 0.7231, 0.7074], ["N", "4e", 0.1199, 0.0374, 0.3167], ["N", "4e", 0.1165, 0.5843, 0.4515], ["N", "4e", 0.1535, 0.1651, 0.1809], ["N", "4e", 0.4026, 0.241, 0.7891], ["N", "4e", 0.5054, 0.1289, 0.293], ["Cl", "4e", 0.1224, 0.6849, 0.8713], ["Cl", "4e", 0.3714, 0.0542, 0.7683]], "relaxed_in": "r²SCAN+rVV10", "starting_structure": "a measured one from the Crystallography Open Database"}, "ground_state": {"method": "r²SCAN+rVV10", "program": "dft", "energy_above_hull_meV_per_atom": 47, "magnetic_order": "none"}, "notes_on_the_results": {"notes": ["Without the coupling, neither edge is a threefold level that lies clear of the other bands, so no split-off energy is given."]}, "run_times": {"this_property": ["r²SCAN single point, 2 runs (72 atoms): 11 s (16 k-points) and 23 s (64 k-points) on 16 vCPUs (Intel Xeon).", "r²SCAN single point with band energies, 2 runs (72 atoms, 16 k-points): 14 s (bands at 11 k-points) and 34 s (bands at 57 k-points) on 16 vCPUs (Intel Xeon).", "r²SCAN+SOC single point with band energies (72 atoms, 16 k-points, with a search for the band edges over many further k-points): 35 s on 16 vCPUs (Intel Xeon).", "Together these used 31 vCPU-minutes."]}}